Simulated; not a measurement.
{"material": "amorphous SiO₂/largely crystalline HfO₂ with an oxide layer of 75% Pm and 25% Sn", "family": "dipole layers between amorphous silica and largely crystalline hafnia", "design": {"dopant": "Sn", "codopant": "Pm", "share": 75}, "added_cations_1e14_per_cm2": {"Pm": 5.44, "Sn": 1.81}, "method": "Learned potentials made this structure. NEP89 quenched the two films, and PET-MAD relaxed them, and then, with every mass set to 25 u, melted the middle of the stack at 5000 K, held it at 3200 K for 4.5 ps, cooled it to 1400 K in 9 ps and then to 100 K, and relaxed it. r²SCAN in our DFT code at 500 eV (PAW, Γ point, dipole correction) then relaxed it for up to 12 steps, towards 0.12 eV/Å. Atoms tagged 0 stayed where the potentials put them, and those tagged 2 moved as one body. The undoped stacks' and crystalline oxides' values were calculated beforehand in our DFT code, with the same PAW files. A threshold shift is the vacuum step of a blank, which is the same stack with a layer of HfO₂, less this stack's. The learned potential is poor for open 4f shells, so it melted La in place of Pm, and only the DFT relaxation tells the two apart. There Pm is trivalent, with its 4f electrons held in the core, so their levels are left out of the gap.", "check_against_measurements": "This method missed its check: for six elements, differences between mean shifts were 0.32 V off, where 0.25 was allowed and predicting no change gives 0.44. That supports a large change's direction, and not its size. The other quantities are unchecked. No measured shift was compared for Pm. No measured shift was compared for Sn.", "limits": "There is no silicon channel, gate metal or fixed charge, and the layer was put at the interface by hand. The potentials have no explicit long-range electrostatics. PET-MAD's energies favour large dipoles more than r²SCAN's do, so it probably exaggerates differences between layers. The slab's free faces can set its gap. The melt's height is fixed by an assumed volume for each oxide, which the added thickness mostly repeats.", "note": "This is one small glass. Its step scatters from glass to glass by 0.6 to 1.2 V, depending on the layer, so only the mean of many is a prediction. A state's shares are as our DFT code divides it among the atoms, and another division would give other shares.", "caution": "Some of these results are doubtful; see the notes after them.", "zero_of_the_shifts": "The blank only adds HfO₂ to HfO₂, which should shift nothing, yet its vacuum step lies 0.26 ± 0.05 V from that of the stack with no layer, for an unknown cause. So the zero of these shifts is unsure by about that much, and those from the blank were mostly more negative than the measured ones.", "threshold_shift_of_all_cells_V": {"mean": -0.425, "standard_error": 0.08, "cells": 123, "mean_from_the_stack_with_no_layer": -0.168}, "r2SCAN": {"vacuum_step_hafnia_less_silica_eV": 0.478, "slab_gap_eV": 2.058, "highest_filled_state_shares": {"Si": 0.0, "O": 0.96, "Hf": 0.04, "Pm": 0.0, "Sn": 0.0}, "lowest_empty_state_shares": {"Si": 0.08, "O": 0.55, "Hf": 0.0, "Pm": 0.01, "Sn": 0.35}, "threshold_shift_V": -2.499, "largest_force_left_eV_per_angstrom": 0.098, "dopants": {"Pm": {"effective_coordination_number": 5.11, "oxygen_bond_angstrom": 2.364, "share_of_its_oxygens_on_Si": 0.54, "share_of_its_oxygens_on_Hf": 0.58}, "Sn": {"effective_coordination_number": 5.24, "oxygen_bond_angstrom": 2.04, "share_of_its_oxygens_on_Si": 0.64, "share_of_its_oxygens_on_Hf": 0.36}}, "Si_O_Si_bridges": 39, "oxygens_on_one_Si": 18, "O_O_bonds": 0}, "structure_from_the_learned_potentials": {"cell_angstrom": [10.5, 10.5, 29.0], "elements": "Si O O Si O O Si O O O O O O O O O O O Si Si O Si O O O O Si Si O O Si O O Si Si O Si O Si Si O O O O Si Si O O O O O O O Si Si O O O Si Si Si O O Si O O O Si O O O Si O Hf Hf O Hf O O O Hf O O Hf O O O O O O Hf Hf Hf O O O O Hf O Hf Hf O O Hf Hf O O Hf O Hf Hf O Hf O Hf O Hf O O O O O Hf O O Hf O O O Hf O O O O O O O O O O O Hf O Hf O O Pm Pm O Sn O O Pm O O O Pm Pm O O O O Pm O Sn", "tags": "110110010111001001101111011001000100010100000111100100100011011010001010111222122112212221121211222211121221122221121111221122121121211221221112111111111111111111111", "positions_angstrom": [[6.004, 7.838, 11.315], [4.414, 8.05, 11.17], [6.627, 9.704, 5.261], [2.38, 2.953, 14.966], [8.866, 6.13, 11.735], [6.718, 4.893, 7.455], [4.509, 2.993, 8.168], [5.879, 2.931, 9.032], [7.6, 8.615, 7.552], [1.025, 4.248, 11.054], [7.106, 4.02, 12.478], [4.02, 10.076, 9.83], [5.556, 5.339, 5.117], [1.045, 4.351, 5.778], [0.594, 0.502, 9.484], [8.348, 3.036, 8.118], [1.243, 9.675, 5.392], [7.559, 4.724, 9.996], [2.173, 8.883, 13.117], [0.204, 8.68, 6.168], [6.89, 8.071, 9.987], [6.109, 10.438, 13.068], [5.104, 0.671, 11.987], [1.557, 8.502, 9.936], [4.457, 6.346, 7.237], [5.331, 10.303, 14.478], [2.875, 7.81, 10.725], [7.862, 9.688, 6.337], [9.864, 2.401, 6.081], [2.687, 9.99, 12.005], [4.021, 10.445, 8.277], [7.293, 3.114, 5.67], [2.915, 6.08, 5.144], [0.698, 3.515, 12.536], [3.371, 5.82, 8.3], [4.822, 3.277, 6.588], [7.117, 3.914, 8.698], [3.295, 4.161, 15.523], [1.555, 5.878, 6.034], [7.517, 5.238, 11.546], [3.652, 4.265, 8.717], [3.831, 10.454, 5.157], [1.917, 5.953, 7.615], [3.85, 1.557, 8.367], [6.113, 4.17, 6.116], [3.685, 0.48, 11.202], [8.929, 6.679, 8.726], [9.323, 10.084, 15.57], [7.598, 0.487, 13.326], [1.891, 1.73, 6.01], [5.171, 9.845, 7.296], [3.113, 6.541, 9.727], [8.015, 0.734, 6.826], [0.844, 2.901, 6.514], [9.457, 5.242, 14.726], [9.223, 9.119, 5.66], [2.683, 10.059, 7.442], [0.941, 3.118, 8.128], [0.364, 9.459, 9.283], [8.179, 8.067, 8.971], [2.395, 0.167, 5.955], [2.955, 1.874, 10.846], [0.774, 9.351, 13.732], [8.362, 2.306, 6.647], [0.172, 2.123, 11.873], [4.749, 7.971, 5.238], [0.517, 7.113, 5.776], [4.431, 6.442, 5.623], [3.279, 8.712, 14.233], [0.293, 8.938, 7.775], [9.384, 8.933, 9.85], [5.069, 9.499, 5.696], [10.446, 0.347, 20.259], [5.545, 1.987, 19.578], [7.784, 9.539, 16.845], [3.724, 9.039, 22.063], [4.842, 7.29, 22.352], [6.207, 0.287, 23.824], [5.003, 7.381, 20.202], [3.723, 5.544, 22.064], [4.84, 0.289, 22.349], [1.478, 5.484, 17.757], [4.982, 0.147, 20.139], [7.505, 9.033, 23.453], [3.724, 2.041, 22.062], [4.096, 7.65, 17.304], [8.975, 5.536, 22.064], [6.251, 2.033, 21.866], [8.65, 0.283, 23.875], [0.987, 2.649, 15.721], [0.529, 3.502, 17.604], [2.257, 9.037, 23.457], [5.632, 5.594, 19.761], [3.4, 3.791, 23.876], [6.956, 0.766, 16.497], [4.857, 2.12, 17.789], [8.649, 3.782, 23.874], [4.839, 3.792, 22.35], [8.654, 7.285, 23.881], [7.502, 2.032, 23.45], [4.238, 8.997, 18.978], [4.128, 10.024, 16.839], [5.083, 5.272, 17.872], [2.254, 2.039, 23.452], [0.399, 6.885, 16.731], [0.958, 3.79, 23.826], [8.976, 9.033, 22.063], [1.046, 8.963, 19.662], [2.651, 7.938, 19.563], [10.094, 7.285, 22.355], [10.09, 3.784, 22.35], [1.005, 9.028, 21.873], [7.505, 5.534, 23.453], [6.848, 8.292, 15.491], [8.17, 8.001, 19.341], [3.406, 7.292, 23.883], [1.584, 1.708, 19.771], [3.174, 1.539, 15.097], [6.447, 8.662, 18.264], [2.256, 3.082, 18.585], [6.253, 9.031, 21.869], [6.212, 7.285, 23.826], [3.342, 5.799, 16.801], [4.904, 3.775, 20.272], [6.208, 3.788, 23.824], [2.254, 5.54, 23.456], [0.606, 1.244, 17.939], [1.001, 2.033, 21.868], [2.016, 6.903, 15.699], [9.134, 1.478, 18.892], [6.252, 5.535, 21.868], [9.988, 7.632, 20.132], [1.002, 5.533, 21.87], [10.324, 3.05, 19.584], [8.654, 9.958, 18.648], [3.4, 0.291, 23.874], [8.974, 2.032, 22.06], [8.818, 7.566, 17.458], [0.963, 7.284, 23.831], [0.959, 0.289, 23.825], [7.442, 6.103, 19.185], [4.734, 8.456, 15.54], [7.425, 2.195, 19.397], [10.09, 0.284, 22.35], [6.472, 8.893, 12.478], [9.719, 6.853, 14.714], [8.994, 8.902, 13.655], [8.218, 2.18, 15.065], [9.11, 2.598, 17.174], [1.152, 2.312, 10.04], [10.145, 4.287, 13.547], [6.232, 6.306, 11.825], [0.017, 6.22, 10.156], [5.91, 2.692, 14.946], [4.948, 6.325, 15.25], [2.08, 7.505, 12.134], [1.373, 10.486, 16.204], [6.99, 6.136, 16.72], [2.088, 3.358, 13.389], [0.795, 8.697, 17.611], [7.887, 4.835, 14.888], [2.509, 10.46, 19.345], [5.285, 4.471, 13.796], [10.071, 4.948, 16.225], [4.987, 1.24, 16.056]]}, "structure_after_r2SCAN": {"cell_angstrom": [10.5, 10.5, 29.0], "elements": "Si O O Si O O Si O O O O O O O O O O O Si Si O Si O O O O Si Si O O Si O O Si Si O Si O Si Si O O O O Si Si O O O O O O O Si Si O O O Si Si Si O O Si O O O Si O O O Si O Hf Hf O Hf O O O Hf O O Hf O O O O O O Hf Hf Hf O O O O Hf O Hf Hf O O Hf Hf O O Hf O Hf Hf O Hf O Hf O Hf O O O O O Hf O O Hf O O O Hf O O O O O O O O O O O Hf O Hf O O Pm Pm O Sn O O Pm O O O Pm Pm O O O O Pm O Sn", "tags": "110110010111001001101111011001000100010100000111100100100011011010001010111222122112212221121211222211121221122221121111221122121121211221221112111111111111111111111", "positions_angstrom": [[6.034, 7.703, 11.227], [4.455, 7.964, 11.186], [6.627, 9.704, 5.261], [2.412, 2.732, 14.747], [8.889, 6.147, 11.714], [6.718, 4.893, 7.455], [4.509, 2.993, 8.168], [5.873, 2.945, 9.038], [7.6, 8.615, 7.552], [0.927, 4.218, 10.993], [7.23, 3.908, 12.336], [3.963, 9.947, 9.781], [5.556, 5.339, 5.117], [1.045, 4.351, 5.778], [0.555, 0.464, 9.408], [8.348, 3.036, 8.118], [1.243, 9.675, 5.392], [7.605, 4.781, 9.926], [2.037, 8.677, 13.069], [0.204, 8.68, 6.168], [6.868, 7.854, 9.857], [6.148, 10.319, 12.899], [5.113, 0.552, 11.84], [1.457, 8.432, 9.967], [4.457, 6.346, 7.237], [5.268, 10.058, 14.22], [2.887, 7.854, 10.729], [7.862, 9.688, 6.337], [9.864, 2.401, 6.081], [2.715, 9.696, 11.898], [4.021, 10.445, 8.277], [7.293, 3.114, 5.67], [2.915, 6.08, 5.144], [0.593, 3.411, 12.445], [3.371, 5.82, 8.3], [4.822, 3.277, 6.588], [7.117, 3.914, 8.698], [3.461, 3.88, 15.202], [1.555, 5.878, 6.034], [7.577, 5.197, 11.497], [3.652, 4.265, 8.717], [3.831, 10.454, 5.157], [1.917, 5.953, 7.615], [3.85, 1.557, 8.367], [6.113, 4.17, 6.116], [3.649, 0.336, 11.17], [9.086, 6.671, 8.691], [9.327, 9.974, 15.431], [7.623, 0.351, 13.216], [1.891, 1.73, 6.01], [5.171, 9.845, 7.296], [3.131, 6.607, 9.68], [8.015, 0.734, 6.826], [0.844, 2.901, 6.514], [9.325, 5.015, 14.652], [9.223, 9.119, 5.66], [2.683, 10.059, 7.442], [0.941, 3.118, 8.128], [0.305, 9.418, 9.291], [8.213, 7.984, 8.931], [2.395, 0.167, 5.955], [2.856, 1.684, 10.818], [0.579, 9.158, 13.478], [8.362, 2.306, 6.647], [0.053, 2.056, 11.723], [4.749, 7.971, 5.238], [0.517, 7.113, 5.776], [4.431, 6.442, 5.623], [2.998, 8.666, 14.326], [0.293, 8.938, 7.775], [9.319, 8.921, 9.84], [5.069, 9.499, 5.696], [10.582, -0.097, 19.883], [5.684, 1.572, 19.235], [7.802, 9.32, 16.711], [3.891, 8.54, 21.665], [5.008, 6.791, 21.954], [6.373, -0.212, 23.426], [5.126, 6.899, 19.825], [3.89, 5.045, 21.666], [5.006, -0.21, 21.952], [1.524, 5.233, 17.509], [5.188, -0.312, 19.763], [7.672, 8.534, 23.055], [3.891, 1.542, 21.664], [3.988, 7.377, 16.95], [9.141, 5.037, 21.666], [6.418, 1.534, 21.468], [8.816, -0.216, 23.477], [1.032, 2.547, 15.549], [0.543, 3.27, 17.437], [2.423, 8.538, 23.059], [5.783, 5.129, 19.384], [3.567, 3.292, 23.478], [6.923, 0.53, 16.325], [4.828, 1.88, 17.536], [8.816, 3.283, 23.476], [5.006, 3.293, 21.952], [8.821, 6.786, 23.483], [7.668, 1.533, 23.052], [4.336, 8.595, 18.676], [4.338, 9.735, 16.665], [5.169, 5.032, 17.495], [2.42, 1.54, 23.054], [0.416, 6.614, 16.477], [1.124, 3.291, 23.428], [9.143, 8.534, 21.665], [1.178, 8.566, 19.303], [2.743, 7.508, 19.224], [10.26, 6.786, 21.957], [10.256, 3.285, 21.953], [1.172, 8.529, 21.475], [7.671, 5.035, 23.055], [6.968, 8.166, 15.189], [8.213, 7.723, 19.212], [3.572, 6.793, 23.485], [1.728, 1.302, 19.418], [3.097, 1.253, 14.882], [6.445, 8.196, 17.877], [2.291, 2.794, 18.307], [6.419, 8.532, 21.471], [6.379, 6.786, 23.428], [3.342, 5.512, 16.509], [5.006, 3.326, 19.894], [6.374, 3.289, 23.426], [2.42, 5.041, 23.058], [0.647, 0.947, 17.682], [1.168, 1.534, 21.47], [1.937, 6.418, 15.313], [9.2, 1.215, 18.743], [6.419, 5.036, 21.47], [10.092, 7.23, 19.692], [1.169, 5.034, 21.472], [10.407, 2.725, 19.444], [8.439, 9.737, 18.602], [3.567, -0.208, 23.476], [9.14, 1.533, 21.662], [8.87, 7.455, 17.236], [1.129, 6.785, 23.433], [1.125, -0.21, 23.427], [7.56, 5.813, 18.844], [4.732, 8.255, 15.285], [7.501, 2.09, 19.031], [10.257, -0.215, 21.953], [6.6, 8.802, 12.29], [9.586, 6.622, 14.586], [8.806, 8.674, 13.616], [8.162, 1.894, 15.001], [9.189, 2.271, 16.995], [1.094, 2.256, 9.988], [10.027, 4.093, 13.477], [6.259, 6.197, 11.801], [0.067, 6.254, 10.256], [5.922, 2.351, 14.675], [5.024, 6.205, 14.965], [2.081, 7.32, 12.08], [1.218, 10.271, 15.879], [7.014, 6.129, 16.541], [2.002, 3.158, 13.208], [0.915, 8.453, 17.216], [7.753, 4.602, 14.83], [2.659, 10.065, 19.042], [5.534, 4.314, 13.784], [9.932, 4.733, 16.145], [4.95, 0.997, 15.823]]}, "notes_on_the_results": {"known_limit": "Where our DFT code holds a lanthanide's 4f shell in the core, it uses pslibrary's PAW files with an added f projector. That projector was set by agreement with VASP, so a repeat in VASP isn't wholly independent. "}, "run_times": ["melt and quench of 2 cells with the learned potential PET-MAD, 64 runs (165 atoms): 2,199 to 6,314 s each on 4 vCPUs (AMD EPYC, Intel Xeon).", "r²SCAN relaxation in our DFT code, 126 runs (165 atoms): 157 to 1,215 s each on 16 vCPUs (AMD EPYC, Intel Xeon).", "HSE06 single point in our DFT code, 4 runs (165 atoms): 413 to 1,012 s each on 16 vCPUs (AMD EPYC, Intel Xeon)."]}